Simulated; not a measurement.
{"fragment": "O3", "formula": "O3", "covered_by": "acac*, 3 in the cell, or 1.9 a nm²", "abbreviations": {"acac": "acetylacetonate, C5H7O2"}, "face": "Rh(111)", "about": "Part of a network of reactions for the thermal atomic layer deposition of Rh on itself. The slab was cut from the crystal at rev-vdW-DF2's lattice (a = 3.811 Å), and is 6.6 Å thick, with its lowest 50% of atoms held. In rev-vdW-DF2's tests of this slab with Cl, CO and an adatom, a finer k-mesh than the energies' moved an energy of adsorption by up to 0.01 eV (0.6%), a wider cell (where the site was the same) by 0.04 eV (2.1%), and more held layers by 0.06 eV (3.0%), where the percentages are of those energies' mean size. The clean slab has no moment in rev-vdW-DF2, but r²SCAN+rVV10 has a magnetic state that is 3 meV an atom lower, which isn't used.", "method": "Plane-wave PAW DFT in our DFT code. rev-vdW-DF2 made the structures and vibrations, from starts that learned potentials proposed, and r²SCAN+rVV10, optB88-vdW and RPBE are single points on those structures. optB88-vdW is close kin to rev-vdW-DF2, so their agreement shows little. RPBE has no dispersion, so it binds large fragments too weakly, to the slab and to each other. A star marks what is adsorbed. Energies are electronic, with no zero-point energy unless they say so. PET-MAD ran with D3 dispersion. The slab is Rh100, with its lowest 50 atoms held, in a cell of 1.57 nm² by 25 Å, with a dipole correction. Its k-mesh is 2×2 shifted for structures and 3×3 for energies, which are extrapolated from a Gaussian smearing of 0.2 eV. Each energy had a search for lower electronic states. rev-vdW-DF2's also tested for a magnet, and the other methods have spin only where it found one. In a bond or a structure the slab's atoms are marked (s) and the layer's (l), and z is from the slab's highest atom under the layer alone. Atoms count as bonded within 1.22 times the sum of their covalent radii plus 0.1 Å, and hollows of different stacking aren't told apart. The layer's copies are spectators, and whatever the equation names is added to them. Every structure has that same count, which stay whole on the slab but are arranged anew, and its energy is taken against the layer alone, as its own search arranged it, which needn't be the lowest way. What is added can squeeze the spectators into the rest of a small cell, which can cost more than on a wide face at this coverage. Only a metal atom that is added, bare or in a complex, may bond to spectators, and not if one of its ligands is their like. Any other bond to one counts as another species, and so as another step. Whether such a layer would form, or last at a process's temperature, isn't tested here.", "the_layer_alone_in_rev-vdW-DF2": {"copies_by_their_bonds": {"C to 1 Rh (×3); O to 1 Rh; O to 2 Rh": 3}}, "known_errors": ["Against 9 binding energies of H, O and small molecules on Ru, Rh and Ir, derived from measurements, the mean absolute error was 0.33 eV (29% of the mean size) in rev-vdW-DF2, 0.49 (43%) in r²SCAN+rVV10, 0.33 (29%) in optB88-vdW and 0.29 (25%) in RPBE. In rev-vdW-DF2, all of them were too strong. RPBE's error is mostly that of NH₃ and two alkanes, which it binds too weakly or not at all. In rev-vdW-DF2, 7 differences between them of over 0.2 eV (0.61 on average) were 25% off, and 100% had the right sign. So rev-vdW-DF2 missed our pass mark (0.2 eV and 25%, with differences under 50% off and 85% right in sign). Trends between faces are barely tested. No measured case had a halogen, a precursor or a large ligand, or was on Mo or a compound.", "That check is of clean faces. Among spectators only two values were checked, water's binding among O on Ru and CO's barrier to burning among O on Rh (with 0.44 of a layer, against the measured 0.5), and the mean absolute error was 0.18 eV (20% of the mean size) in rev-vdW-DF2, 0.33 (37%) in r²SCAN+rVV10, 0.18 (21%) in optB88-vdW and 0.27 (30%) in RPBE. These are too few for a pass.", "A lower arrangement may exist. A fragment that is no step's reactant has seldom had such a start.", "Of 161 random states and tops on covered faces, a search twice as long from another seed found one lower by over 0.1 eV for 29 (18%), by 1.12 eV at most, and only a higher one for 25. It found one for 1 of the 2 that had none.", "In 14 random cases with no spin in the narrower cells, VASP's r²SCAN+rVV10 gave the saddles' heights over their two ends within 0.008 eV of this program's on average (1.0% of their mean size), and 0.04 eV at worst."], "search": "The learned potential PET-MAD relaxed 56 starts, and then 32 changes to the lowest. The starts brought the free molecule down onto the layer or into a hole in it, or took its poses from the clean face, so a lower form may lie behind a barrier. Some were set aside, as it broke up (25 starts). Another learned potential relaxed the lowest again. DFT relaxed 5 of the proposed structures.", "outcome": "No minimum was found in which it and the layer both stay whole, with no bond between them that would count as another species. In rev-vdW-DF2 the lowest of the starts that broke gave O2* + O*.", "run_times": ["a search for a fragment's layers with the learned potential PET-MAD (226 atoms): 5,466 s on 16 vCPUs (AMD EPYC).", "anneals by molecular dynamics, and relaxations with a learned potential, and not DFT (142 atoms): 129 s on one shared H100.", "relaxations with a learned potential, and not DFT, 2 runs (142 to 145 atoms): 2 to 4 s each on one shared H100.", "rev-vdW-DF2 relaxation of a slab in our DFT code, 9 runs (142 to 145 atoms): 173 to 2,214 s each on 16 vCPUs (AMD EPYC, Intel Xeon).", "a run of our DFT code that needed more memory (142 atoms): 953 s on 16 vCPUs (AMD EPYC).", "rev-vdW-DF2 single point on a slab in our DFT code, with a search for lower electronic states (142 atoms): 484 s on 32 vCPUs (AMD EPYC).", "a search for a fragment's poses with the learned potential PET-MAD (103 atoms): 1,157 s on 16 vCPUs (AMD EPYC).", "a search for a fragment's poses among spectators with the learned potential PET-MAD (145 atoms): 1,027 s on 16 vCPUs (AMD EPYC).", "rev-vdW-DF2 single point on a slab in our DFT code, with a search for lower electronic states, 5 runs (142 to 145 atoms): 87 to 2,547 s each on 16 vCPUs (AMD EPYC, Intel Xeon).", "r²SCAN+rVV10 single point on a slab in our DFT code, with a search for lower electronic states, 3 runs (142 to 145 atoms): 401 to 2,294 s each on 16 vCPUs (AMD EPYC, Intel Xeon).", "optB88-vdW single point on a slab in our DFT code, with a search for lower electronic states, 2 runs (142 atoms): 140 to 153 s each on 16 vCPUs (AMD EPYC).", "RPBE single point on a slab in our DFT code, with a search for lower electronic states, 2 runs (142 atoms): 102 to 143 s each on 16 vCPUs (AMD EPYC).", "rev-vdW-DF2 relaxation with a molecule's height held in our DFT code, with the learned potential PET-MAD choosing the steps, 2 runs (145 atoms): 663 to 790 s each on 16 vCPUs (Intel Xeon).", "optB88-vdW single point on a slab in our DFT code, with a search for lower electronic states (145 atoms): 690 s on 32 vCPUs (AMD EPYC).", "RPBE single point on a slab in our DFT code, with a search for lower electronic states (145 atoms): 739 s on 32 vCPUs (Intel Xeon)."]}